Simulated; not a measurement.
{"formula": "CuAuSb", "space_group": "P4/nmm", "property": "Bader charges", "method": {"name": "r²SCAN, with Bader's analysis of the density", "program": "our DFT code", "known_error": "In our tests on over 100 crystals, our DFT code's and VASP's mean charges of an element differed by 0.01 e in the median, and by about 0.3 e at most, in perchlorates, where our DFT code's match a calculation with all the electrons."}, "notes": ["A Bader charge is not an oxidation state: in a salt it's usually smaller, and in an alloy it also counts how the atoms share the space.", "Our own script averages the atoms' charges, and gives any maximum of the density on a bond between two like atoms of a non-metal or metalloid to those atoms.", "Electrons between the atoms, as in an electride, count as an atom's unless the density has a maximum there.", "The values leave out spin–orbit coupling."], "values": {"mean_charges_e": {"Cu": 0.23, "Au": -0.56, "Sb": 0.33}, "mean_basin_volumes_Å3": {"Cu": 11.8, "Au": 21.9, "Sb": 22.2}}, "structure": {"origin_choice": 2, "cell": {"a": 4.206, "c": 6.33}, "sites": [["Cu", "2a", 0.75, 0.25, 0], ["Au", "2c", 0.25, 0.25, 0.2673], ["Sb", "2c", 0.25, 0.25, 0.7099]], "relaxed_in": "r²SCAN", "starting_structure": "a calculated one from the Alexandria database"}, "ground_state": {"method": "r²SCAN", "program": "our DFT code", "energy_above_hull_meV_per_atom": 70, "magnetic_order": "none"}, "run_times": {"this_property": ["Our DFT code, r²SCAN single point with Bader charges (6 atoms, 810 k-points): 19 s on 4 vCPUs (AMD EPYC)."]}}